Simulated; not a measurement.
{"formula": "CaY2O4", "space_group": "Cmcm", "property": "point defect", "of": {"defect": "interstitial Y"}, "method": {"name": "r²SCAN supercell at one k-point, searched from several starting structures in PBEsol, corrected for its size, and set against HSE06's band edges", "program": "VASP 6.6.1, with our DFT code for the band edges and the permittivity, and pydefect 0.10.1 for the correction"}, "notes": ["Charges from +3 to +1 were calculated, in a supercell of 70 atoms whose images lie 9.9 Å apart. There, at one mean-value k-point, away from Γ, VASP relaxed six defect structures with PBEsol, and then, with r²SCAN, the best at each charge that the defect held. A relaxation stops, often at its first step in the second functional, once it is predicted to gain under 4 meV more in the first or 8 meV in the second, and that gain is counted. One that runs out of steps may have up to 50 meV left. The size correction (after Kumagai and Oba) uses a static permittivity of 17 to 45 by axis.", "The remaining notes are on the crystal's structure and ground state.", "The gap in r²SCAN is typically 20 to 30% too narrow, by our tests."], "caution": "Some of these results are doubtful; see the notes after them.", "values": {"host_band_gap_eV": 4.72, "stable_charges": [3, 2], "further_charges_may_be_stable": true, "transition_levels": [{"charges": "+3/+2", "above_valence_band_eV": null, "below_conduction_band_eV": null}], "formation_energy_with_fermi_level_at_valence_band_top_eV": {"+3": -6.76, "+2": null}, "formation_energy_with_fermi_level_in_mid_gap_eV": 0.32, "growth_for_these_energies": {"favours_the_defect": "most", "chemical_potentials_from_elements_at_0_K_eV": {"Y": -0.02}, "in_equilibrium_with": ["the phases into which the crystal would decompose, in its place", "elemental Ca", "solid CaO from the Materials Project", "solid Y₂O₃ from the Materials Project"]}, "opposite_growth": {"chemical_potentials_from_elements_at_0_K_eV": {"Y": -8.03}, "in_equilibrium_with": ["the phases into which the crystal would decompose, in its place", "O₂ gas at 1000 K and 1 bar", "solid Y₂O₃ from the Materials Project"], "adds_to_formation_energy_eV": 8.01}}, "structure": {"cell": {"a": 3.299, "b": 10.991, "c": 10.884}, "sites": [["Ca", "4c", 0, 0.1122, 0.25], ["Y", "8f", 0, 0.3677, 0.0745], ["O", "4a", 0, 0, 0], ["O", "4c", 0, 0.4673, 0.25], ["O", "8f", 0, 0.2673, 0.6133]], "relaxed_in": "r²SCAN", "starting_structure": "a calculated one from the Materials Project"}, "ground_state": {"method": "r²SCAN", "program": "our DFT code", "energy_above_hull_meV_per_atom": 74, "magnetic_order": "none"}, "notes_on_the_results": {"notes": ["Aligned by the mean electrostatic potential, HSE06's valence-band top lies 0.74 eV below r²SCAN's, and its conduction-band bottom 0.28 eV above r²SCAN's, whose gap is 3.70 eV with the supercell's settings. Unless it is said below, a deep level stays put while those edges move, so its depth changes by that edge's shift.", "The level (+3/+2) isn't settled: at a charge of +2, not every starting structure settled in the search for a distortion that traps its electron. It isn't known whether the defect can turn negative.", "At a charge of +3, it has 5 O at 2.02 to 2.22 Å.", "These energies put the crystal 74 meV per atom above its competing phases of other formulas, so it is taken as level with them, which narrows the chemical potentials' range or fixes them. From its element at 0 K, whatever else that would form, it costs 0.02 eV less.", "These further numbers aren't settled. At a charge of +2 the search for a trapped electron found one that is bound by 1.05 eV, but without the electron that structure relaxes in PBEsol to 0.36 eV below the counted one at +3. The distortion that traps the electron costs 0.25 eV, so that its light would peak at 3.43 eV. With a calculated band mass of 0.81 free-electron masses, a hydrogen-like model would bind the electron at a charge of +2 by roughly 0.17 eV.", "Whether a charge more negative than +2 is stable isn't known, since that turns on an energy that this method can't give.", "These numbers aren't settled, and are only for information. With the Fermi level at the valence-band top, the formation energy came out at −2.21 eV or less at a charge of +2, 2.43 eV or less at +1 and 7.14 eV or less at 0. A bound isn't a run's energy, but that of the next charge with a weakly bound carrier added.", "O₂ is taken as no richer than at 1000 K and 1 bar, and all else is at 0 K. With the Fermi level less than 2.25 eV above the valence-band top its energy is below zero, so it would form until it had pushed the Fermi level back. No growth is in equilibrium with so unstable a crystal. Its own atoms' chemical potentials are on average 0.07 eV higher than those that are used, and one element's may be many times that, which would shift the formation energies, but not the levels.", "Only its likeliest places were calculated, so a lower one may have been missed. Only the nearest neighbours are listed, so longer bonds may be left out. Where Y has a partly filled d shell, its levels are less sure, since r²SCAN misplaces such a shell. HSE06 often makes so wide a gap too narrow, by a few tenths of an eV or, in the widest, by over 2 eV, so levels may lie further from one edge or both than is given, and one just inside the true gap may be missed. The edges' error also passes into the formation energies of charged states, and of those with a shallow or localised carrier.", "The remaining notes are on the crystal's structure and ground state.", "Another structure of this formula, one from the Materials Project in space group Fd-3m, lies 17 meV per atom below the crystal."], "on_the_method": {"known_error": "This sort of defect wasn't checked systematically, but donors' levels deeper than 0.1 eV were 0.4 eV from measured ones on average, and anion vacancies' 0.6 eV; formation energies were 0.5 eV off for Schottky and Frenkel pairs, nearly all in halides, and a like calculation of neutral oxygen vacancies was 0.8 eV off."}}, "run_times": {"this_property": ["Our DFT code, r²SCAN single point (14 atoms, 81 k-points): 7 s on 4 vCPUs (AMD EPYC).", "Our DFT code, HSE06 single point (14 atoms, 24 k-points): 10 s on 16 vCPUs (AMD EPYC).", "Our DFT code, r²SCAN single point with band energies (14 atoms, 96 k-points, bands at 4 k-points): 7 s on 4 vCPUs (AMD EPYC).", "Our DFT code, r²SCAN DFPT Γ-point phonons, permittivity and Born charges with their ground state (14 atoms, 81 k-points, further k-points of its own for the field's response): 35 s on 16 vCPUs (AMD EPYC).", "pydefect, finite-size charge corrections, 11 runs: 2 to 4 s each on 4 vCPUs (AMD EPYC), summing to 32 s.", "Its runs, timed or not, include those on the perfect crystal, and any on an element, but not those behind its hull of competing phases."]}}